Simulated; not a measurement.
{"title": "H₂O breaking the Si–O back bond of (*O)₂SiF₂, on α-cristobalite SiO₂(101) with 4.9 F per nm² (after 1 HF)", "sort": "cleavage of a back bond", "process": "chemical etching, by neutral molecules or atoms in a vacuum, with no ions, light or solvent", "equation": "(*O)₂SiF₂ + H₂O(g) → (*O)SiF₂(OH) + *OH", "notation": "A star marks an atom that is bound to the rest of the solid, a dot a dangling bond, and (g) one molecule or atom in the gas.", "surface": "α-cristobalite SiO₂(101) with 4.9 F per nm². The surface had already been through (*O)₃SiF + HF(g) → (*O)₂SiF₂ + *OH. Each earlier step gave the lowest such product that a search found, whatever its barrier.", "molecules": ["H₂O, water"], "series": [{"series": "A molecule breaks one of a surface atom's bonds (the proton's relay: none; the surface: α-cristobalite SiO₂(101) with 4.9 F per nm²; the site: 1; the bond: to *O (a back bond); the atom's end groups: F₂; the atom's bonds to the solid: 2; the earlier steps: 1 × HF)", "what_changes": "the etchant", "here": "H₂O"}, {"series": "A molecule breaks one of a surface atom's bonds (the etchant: H₂O; the proton's relay: none; the atom's end groups: F₂; the atom's bonds to the solid: 2; the earlier steps: 1 × HF; the kind of bond: one to the solid)", "what_changes": "the surface and its site, and where an atom has unlike bonds the one that breaks", "here": "α-cristobalite SiO₂(101) with 4.9 F per nm²; site 1; (*O)₂SiF₂; bond to *O (a back bond)"}, {"series": "A molecule breaks one of a surface atom's bonds (the etchant: H₂O; the proton's relay: none; the surface: α-cristobalite SiO₂(101) with 4.9 F per nm²; the site: 1; the atom's end groups at first: F; the kind of bond: one to the solid; the earlier steps' gas: HF)", "what_changes": "the number of earlier steps on that atom", "here": "1, (*O)₂SiF₂, bond to *O (a back bond)"}], "method": {"slab": "The slab was cut from the bulk crystal, with two sheets of tetrahedra. Its lowest layers are held at the bulk's places, and their cut bonds are capped with H. Its top was annealed with the learned potential PET-MAD-S 1.6, and r²SCAN+rVV10 then chose among several forms. For this record DFT relaxed all but the 40 held atoms of the slab's 106 (Si₃₂H₉O₅₆F₉), in a periodic cell of 12.86 by 12.86 Å at 99° (1.63 nm²) that is 22.5 Å high. The cell's sides and the held atoms' places were set beforehand, with our DFT code, another plane-wave PAW code.", "dft": "Plane-wave PAW DFT in VASP 6.6.1, with a cutoff of 500 eV, the Γ point alone, Gaussian smearing of 0.01 eV and a dipole correction. Each gas is one molecule in a box, at the same cutoff. The PAW datasets are VASP's F_GW_new, H_GW, O_GW_new and Si, whose projectors are applied in real space on slabs. Structures were converged on r²SCAN+rVV10's own forces, to 0.03 eV/Å unless a doubt says otherwise, by our optimiser, in which a learned potential only chooses the next point. Each energy is then a single point from a fresh start, with its total moment held at a whole number. Where a closed shell on a slab had orbitals that polarise easily, or a narrow gap, a start with opposed moments was tried too, and a triplet if that won, if the gap was narrow or, in r²SCAN+rVV10, if one atom had filled and empty levels close together. A molecule with a small gap was tried at other total moments. Other methods began from r²SCAN+rVV10's moments, and on a slab kept an open shell's total. The lowest state is given, and that search can miss a lower one. The values in HSE06-D3(BJ), rev-vdW-DF2 and RPBE are such single points on r²SCAN+rVV10's structures, and not those methods' own minima or saddles. RPBE has no dispersion term, so can put a state that dispersion binds, as it does a large adsorbed molecule, far too high. Short launches in RPBE start each run, seed its spins, and print the charges of r²SCAN+rVV10's orbitals, which they then hold still. Their energies and forces, of which VASP can warn, aren't used. HSE06's exact exchange is on VASP's coarser grid (PRECFOCK = Fast), which by an estimate puts about 1% of such cases off by 0.02 to 0.05 eV, or over 10% of a small value.", "search": "Paths were searched with the potential PET-MAD (PET-MAD-S 1.6, learned from r²SCAN without spin), with D3(BJ) added. From 2 choices of reacting atoms it relaxed 136 poses with the bonds half made, tried to climb from 17 of them to saddles, and drove the bonds from 10 other starts, and found 27 paths, repeats included. 6 of the lowest paths were then tried in DFT. The record gives one that runs downhill from the gas if there is one, and otherwise the lowest, preferring those without side reactions. Each saddle has a negative curvature in DFT, and was followed down on both sides. A lower path, or another reaction altogether, may exist. Any barrier between the gas and the path's start wasn't searched for in DFT. Beside those counts, a second search from 40 new starts, with another learned potential, offered DFT two further paths. The path that is given came from it. The lowest product was also sought by a second search, from new starts.", "clusters": "A value “on a cluster” is the slab's in HSE06-D3(BJ), plus the named method's less HSE06-D3(BJ)'s on H6F2O3Si2, which is cut from each structure around the reacting atoms, with H on its 4 cut bonds. A gas is its own cluster. Those runs are PySCF's, all-electron and scalar-relativistic (X2C), with density fitting and no counterpoise correction. The functionals are in x2c-TZVPPall with added diffuse functions, and the VV10 and rVV10 terms are evaluated on densities that were converged without them. CCSD(T) is on restricted Hartree–Fock orbitals in x2c-TZVPPall, with a frozen core, and without the empty natural orbitals that MP2 and HSE06 hardly fill. MP2 adds those orbitals and the step to x2c-QZVPPall with diffuse functions, without extrapolating. Whatever the cluster leaves out, such as most of a molecule's binding by dispersion, stays the hybrid's. As a test of the cut, the change from r²SCAN+rVV10 to HSE06-D3(BJ) in the barrier differs by 0.04 eV between cluster and slab, or 4% of that value. In six steps of deposition, ωB97M-V's values on a cluster lay a mean 0.07 eV (6%) from its values on the whole slab in our DFT code, mostly binding more, and 0.19 eV (25%) for one adsorption.", "zero_point_terms": "They are harmonic, from the vibrations of 9 atoms at and around the reacting bonds, with all the others held. DFT's are from central differences of 0.03 Å, which soften the turning of an X–H, so that a free H₂'s or HF's reads up to about 200i cm⁻¹. "}, "known_errors": ["Where 17 saddles from the same search were set against experiments, mostly for small molecules on silicon and metals, r²SCAN+rVV10's energy from the gas was off by 0.38 eV on average (70% of their mean size), and too low in 16. Against seven measured activation energies of eliminations from silanes, halodisilanes and germanes in the gas, r²SCAN+rVV10 with zero-point terms was off by 0.18 eV on average (8%), and missed our mark on the changes between like reactions (0.28 eV off, or about 100% of their mean size). On those molecules ωB97M-V (7%) and CCSD(T) (5%) met our marks. The highest step of one atom's removal didn't predict the measured activation energies of eight whole etches of Si and SiO₂, and missed our mark. Three of those, all by halogens or their atoms, had a stage for which no path to a stable product was found, and the other five were off by 0.8 eV on average (about 80%). These checks, and any counts of repeated searches, are from calculations in our DFT code, another code. The quickest 26 of 28 steps that were searched afresh in both codes had the same sort of outcome, though in one a search found only a part of the path. Their r²SCAN+rVV10 barriers and other energies differed by a mean 0.018 eV (under 2%), and by at most 0.05 eV but for two reaction energies (0.13 and 0.28 eV), whose searches probably found different products. The other 2 weren't compared.", "In a random 44 steps with a whole barrier, a harder search from another seed moved that by a mean 0.04 eV (3%), and lowered no highest saddle by over 0.05 eV, but in two it found only a barrier 0.3 or 0.5 eV (5 or 48%) higher. Of eight with a partial or stray path, it lowered one by 1.05 eV (75% of those barriers' mean). Of 11 with no barrier, it gave a saddle in one. ", "Energies are electronic ones, extrapolated to no smearing, with no zero-point, thermal or entropy terms and no spin–orbit coupling. They hold for this slab and coverage, and the slab's size wasn't varied for this case.", "A surface that earlier steps prepared may not be in its lowest form. "], "doubts": ["Some of these results are doubtful; see the notes after them."], "reacting_bonds": {"mechanism_searched": "The reacting Si atom gains OH, and the O atom from which it parts gains H.", "site_and_mechanism": "directly", "bonds_to_form": ["Si81–O107", "O85–H108"], "bonds_to_break": ["O107–H108", "Si81–O85"]}, "outcome": "One saddle was found on the path.", "values": [{"quantity": "barrier", "definition": "The energy of the saddle less that of the adsorbed complex. The path itself starts 0.09 eV above the latter, and no barrier between those two was calculated.", "eV": {"r²SCAN+rVV10": 1.14, "CCSD(T) on a cluster": 1.34, "HSE06-D3(BJ)": 1.18, "rev-vdW-DF2": 1.07, "RPBE": 1.26, "ωB97M-V on a cluster": 1.23}, "agreement": "The slab's 3 methods with dispersion span 0.11 eV, or 10% of r²SCAN+rVV10's value.", "zero_point_term_to_add_eV": {"r²SCAN+rVV10": -0.07}}, {"quantity": "saddle's energy from the gas", "definition": "The energy of the saddle less that of the reactants apart. It's negative where the saddle lies below the gas's level.", "eV": {"r²SCAN+rVV10": 0.82, "CCSD(T) on a cluster": 1.12, "HSE06-D3(BJ)": 0.95, "rev-vdW-DF2": 0.81, "RPBE": 1.35, "ωB97M-V on a cluster": 1.0}, "agreement": "The slab's 3 methods with dispersion agree on the sign, and span 0.14 eV, or 17% of r²SCAN+rVV10's value. RPBE, without dispersion, has the same sign as r²SCAN+rVV10.", "zero_point_term_to_add_eV": {"r²SCAN+rVV10": 0.0}}, {"quantity": "reverse barrier", "definition": "The energy of the saddle less that of the path's end.", "eV": {"r²SCAN+rVV10": 0.89, "CCSD(T) on a cluster": 1.05, "HSE06-D3(BJ)": 0.92, "rev-vdW-DF2": 0.83, "RPBE": 0.96, "ωB97M-V on a cluster": 0.99}, "agreement": "The slab's 3 methods with dispersion span 0.09 eV, or 10% of r²SCAN+rVV10's value.", "zero_point_term_to_add_eV": {"r²SCAN+rVV10": -0.09}}, {"quantity": "largest rise", "definition": "Each method's own largest rise from one state to a later one, between the reactants and the products, among the states that it calculated. In r²SCAN+rVV10 it's from the adsorbed complex to the saddle.", "eV": {"r²SCAN+rVV10": 1.14, "CCSD(T) on a cluster": 1.34, "HSE06-D3(BJ)": 1.18, "rev-vdW-DF2": 1.07, "RPBE": 1.35, "ωB97M-V on a cluster": 1.23}, "agreement": "The slab's 3 methods with dispersion span 0.11 eV, or 10% of r²SCAN+rVV10's value.", "zero_point_term_to_add_eV": {"r²SCAN+rVV10": -0.07}}, {"quantity": "adsorption energy", "definition": "The energy of the adsorbed complex less that of the reactants apart. It's negative where the gas binds, before it reacts. Only places near the reacting sites were searched.", "eV": {"r²SCAN+rVV10": -0.33, "CCSD(T) on a cluster": -0.22, "HSE06-D3(BJ)": -0.23, "rev-vdW-DF2": -0.26, "RPBE": 0.09, "ωB97M-V on a cluster": -0.23}, "agreement": "The slab's 3 methods with dispersion agree on the sign, and span 0.10 eV, or 30% of r²SCAN+rVV10's value. RPBE, without dispersion, has the opposite sign to r²SCAN+rVV10.", "zero_point_term_to_add_eV": {"r²SCAN+rVV10": 0.06}}, {"quantity": "reaction energy", "definition": "The energy of the path's end less that of the reactants apart. It's negative where the step releases energy. The product is the minimum in which this path ends, and may not be the lowest.", "eV": {"r²SCAN+rVV10": -0.08, "CCSD(T) on a cluster": 0.06, "HSE06-D3(BJ)": 0.03, "rev-vdW-DF2": -0.02, "RPBE": 0.39, "ωB97M-V on a cluster": 0.01}, "agreement": "The slab's 3 methods with dispersion lie on both sides of zero, and span 0.11 eV. RPBE, without dispersion, has the opposite sign to r²SCAN+rVV10. CCSD(T) on a cluster has the opposite sign to r²SCAN+rVV10.", "zero_point_term_to_add_eV": {"r²SCAN+rVV10": 0.08}}, {"quantity": "reaction energy to the lowest product found", "definition": "The same equation's energy, to the lowest product of a separate search over sites and conformers, which a learned potential proposed and DFT relaxed. No path to that product was calculated. This case's series take this value. Its route or site: directly. In it O78 is bonded to H108 and Si54; Si81 is bonded to F105, F101, O85 and O107; O107 is bonded to H109 and Si81; H108 is bonded to O78.", "eV": {"r²SCAN+rVV10": -0.32, "HSE06-D3(BJ)": -0.26, "rev-vdW-DF2": -0.28, "RPBE": -0.02}, "agreement": "The slab's 3 methods with dispersion agree on the sign, and span 0.06 eV, or 19% of r²SCAN+rVV10's value."}], "rate_constants": {"about": "log₁₀ of rates in s⁻¹ over one saddle at one site, by harmonic transition-state theory. Each takes its method's energies, and r²SCAN+rVV10's quantum vibrations of the atoms that the zero-point terms cover, with those under 50 cm⁻¹ raised to that. The spread is that of the methods with dispersion. It isn't the whole error, since tunnelling, other paths, anharmonic motion and the other atoms' entropy are left out. None is given where a barrier is too low for the theory, or from a molecule that the method binds by under 3kT. They haven't been checked against measurements, and aren't rates of growth or etching.", "tables": [{"of": "From the gas over the saddle. It's for a free site and an ideal gas at 1 Torr, and holds while adsorbed molecules mostly desorb again. None is given where they would mostly fill the site.", "rates": [{"celsius": 25, "log10_per_second": {"r²SCAN+rVV10": -11.3, "CCSD(T) on a cluster": -16.3, "HSE06-D3(BJ)": -13.5, "rev-vdW-DF2": -11.1, "RPBE": -20.2, "ωB97M-V on a cluster": -14.3}, "spread_in_decades": 5.2}, {"celsius": 250, "log10_per_second": {"r²SCAN+rVV10": -5.6, "CCSD(T) on a cluster": -8.4, "HSE06-D3(BJ)": -6.8, "rev-vdW-DF2": -5.5, "RPBE": -10.7, "ωB97M-V on a cluster": -7.3}, "spread_in_decades": 2.9}, {"celsius": 600, "log10_per_second": {"r²SCAN+rVV10": -2.4, "CCSD(T) on a cluster": -4.1, "HSE06-D3(BJ)": -3.2, "rev-vdW-DF2": -2.3, "RPBE": -5.5, "ωB97M-V on a cluster": -3.4}, "spread_in_decades": 1.8}]}, {"of": "From the adsorbed complex over the saddle. The molecule can desorb instead, so this doesn't rank gases by how readily they react.", "rates": [{"celsius": 25, "log10_per_second": {"r²SCAN+rVV10": -6.4, "CCSD(T) on a cluster": -9.7, "HSE06-D3(BJ)": -7.1, "rev-vdW-DF2": -5.3, "RPBE": null, "ωB97M-V on a cluster": -7.9}, "spread_in_decades": 4.4}, {"celsius": 250, "log10_per_second": {"r²SCAN+rVV10": 1.1, "CCSD(T) on a cluster": -0.8, "HSE06-D3(BJ)": 0.7, "rev-vdW-DF2": 1.8, "RPBE": null, "ωB97M-V on a cluster": 0.3}, "spread_in_decades": 2.6}, {"celsius": 600, "log10_per_second": {"r²SCAN+rVV10": 5.1, "CCSD(T) on a cluster": null, "HSE06-D3(BJ)": null, "rev-vdW-DF2": null, "RPBE": null, "ωB97M-V on a cluster": null}}]}, {"of": "Backwards from the path's end over the saddle.", "rates": [{"celsius": 25, "log10_per_second": {"r²SCAN+rVV10": -1.2, "CCSD(T) on a cluster": -3.9, "HSE06-D3(BJ)": -1.5, "rev-vdW-DF2": 0.0, "RPBE": -2.2, "ωB97M-V on a cluster": -2.8}, "spread_in_decades": 3.9}, {"celsius": 250, "log10_per_second": {"r²SCAN+rVV10": 4.7, "CCSD(T) on a cluster": 3.1, "HSE06-D3(BJ)": 4.5, "rev-vdW-DF2": 5.3, "RPBE": 4.1, "ωB97M-V on a cluster": 3.7}, "spread_in_decades": 2.2}, {"celsius": 600, "log10_per_second": {"r²SCAN+rVV10": 7.8, "CCSD(T) on a cluster": 6.8, "HSE06-D3(BJ)": 7.6, "rev-vdW-DF2": 8.2, "RPBE": 7.4, "ωB97M-V on a cluster": 7.2}, "spread_in_decades": 1.4}]}]}, "states": {"about": "All of these are r²SCAN+rVV10's, unless a key names another method. An atom's number is its place in the cell, and a bonded neighbour is any atom within about 1.3 times the sum of the covalent radii, which at a saddle can be a mere contact. Energies count from the surface before the step, with any arriving gas far away. An imaginary wavenumber is from DFT's curvature along a direction that the optimiser's model gave, so its size is roughly a lower limit. Stiff vibrations are the harmonic ones above 1300 cm⁻¹, of the atoms around the reacting bonds alone. A slab's gap and edges are those of the whole thin slab at its k-points, surface states and underside included, so they aren't the material's own. Where a molecule has no bound empty level, its LUMO is a state of its box. The dipole is the whole cell's, and is positive where its positive end is on top. Bader's charges are from VASP's smooth valence density, in basins that critic2 found, and in tests lay up to 0.23 e from those of our DFT code (about 6% of Si's, and 10% of H's). ", "in_order": [{"state": "the surface before the step", "is": "a minimum", "lengths_Å": {"Si81–O85": 1.6}, "bonded_neighbours_Å": {"Si81": "F101 1.57, F105 1.58, O78 1.59, O85 1.60", "O85": "Si81 1.60, Si61 1.61"}, "bader_charges_e": {"Si81": 3.28, "O85": -1.62}, "gap_eV": {"r²SCAN+rVV10": 6.99, "HSE06-D3(BJ)": 8.18}, "band_edges_from_the_vacuum_eV": {"r²SCAN+rVV10": {"highest_filled": -9.26, "lowest_empty": -2.27}, "HSE06-D3(BJ)": {"highest_filled": -10.19, "lowest_empty": -2.01}}, "dipole_e_Å": -0.99, "angles_deg": {"Si81–O85–Si61": 148}}, {"state": "the arriving gas", "is": "a molecule of H₂O", "lengths_Å": {"O107–H108": 0.96}, "stiff_vibrations_per_cm": [1629, 3778, 3882], "bonded_neighbours_Å": {"O107": "H108 0.96, H109 0.96", "H108": "O107 0.96"}, "bader_charges_e": {"O107": -1.25, "H108": 0.62}, "homo_lumo_gap_eV": {"r²SCAN+rVV10": 7.19, "HSE06-D3(BJ)": 7.95}}, {"state": "the adsorbed complex", "is": "a minimum off the path, the lowest that was found with the gas whole, which may lie at another site", "energy_eV": -0.33, "lengths_Å": {"O107–H108": 0.96, "O107–Si83": 3.03, "H108–O85": 2.21}, "stiff_vibrations_per_cm": [1627, 3752, 3861], "bonded_neighbours_Å": {"Si83": "F103 1.57, O87 1.61, O77 1.62, O59 1.63", "O85": "Si81 1.61, Si61 1.62", "O107": "H109 0.96, H108 0.96", "H108": "O107 0.96"}, "bader_charges_e": {"Si83": 3.27, "O85": -1.62, "O107": -1.29, "H108": 0.65, "sum over the atoms from the gas": 0.01}, "gap_eV": {"r²SCAN+rVV10": 6.05, "HSE06-D3(BJ)": 7.33}, "dipole_e_Å": -0.87}, {"state": "the path's start", "is": "a minimum", "energy_eV": -0.23, "lengths_Å": {"Si81–O107": 2.95, "O85–H108": 3.57, "O107–H108": 0.96, "Si81–O85": 1.59}}, {"state": "the saddle", "is": "a saddle", "energy_eV": 0.82, "lengths_Å": {"Si81–O107": 1.75, "O85–H108": 1.21, "O107–H108": 1.21, "Si81–O85": 1.9}, "angles_deg": {"H108–O107–Si81": 83, "O85–Si81–O107": 72, "O107–H108–O85": 126, "Si81–O85–H108": 77}, "imaginary_wavenumber_per_cm": 985, "stiff_vibrations_per_cm": [1968, 3798], "bonded_neighbours_Å": {"Si81": "F101 1.58, F105 1.62, O78 1.64, O107 1.75, O85 1.90", "O85": "H108 1.21, Si61 1.61, Si81 1.90", "O107": "H109 0.96, H108 1.21, Si81 1.75", "H108": "O85 1.21, O107 1.21"}, "bader_charges_e": {"Si81": 3.27, "O85": -1.54, "O107": -1.42, "H108": 0.67, "sum over the atoms from the gas": -0.03}, "gap_eV": {"r²SCAN+rVV10": 6.8, "HSE06-D3(BJ)": 8.02}, "dipole_e_Å": -1.03}, {"state": "the path's end", "is": "a minimum", "energy_eV": -0.08, "lengths_Å": {"Si81–O107": 1.63, "O85–H108": 0.96, "O107–H108": 2.54, "Si81–O85": 2.83}, "stiff_vibrations_per_cm": [3772, 3813], "bonded_neighbours_Å": {"Si81": "F101 1.57, F105 1.57, O78 1.61, O107 1.63", "O85": "H108 0.96, Si61 1.61", "O107": "H109 0.96, Si81 1.63", "H108": "O85 0.96"}, "bader_charges_e": {"Si81": 3.27, "O85": -1.47, "O107": -1.45, "H108": 0.69, "sum over the atoms from the gas": -0.09}, "gap_eV": {"r²SCAN+rVV10": 6.75, "HSE06-D3(BJ)": 7.93}, "dipole_e_Å": -0.7}]}, "structures": {"about": "Positions in Å of the reacting groups and the atoms that hold them, with the vacuum along +z. The minima and saddles are r²SCAN+rVV10's. The slab is periodic in its plane, so two bonded atoms may be printed a cell apart.", "the path's start": "Si61 7.43 13.99 11.82; O78 3.81 13.33 12.41; Si81 4.97 13.20 13.51; O85 6.41 13.30 12.84; F101 4.74 14.35 14.55; F105 4.76 11.80 14.21; O107 6.99 12.82 15.63; H108 6.73 12.08 16.18; H109 7.11 13.56 16.23", "the saddle": "Si61 7.48 13.95 11.81; O78 4.15 13.39 12.20; Si81 4.83 13.23 13.69; O85 6.55 13.20 12.89; F101 5.11 14.63 14.38; F105 3.47 12.78 14.45; O107 5.74 11.94 14.44; H108 6.57 12.24 13.61; H109 5.33 11.07 14.53", "the path's end": "Si61 7.56 13.91 11.77; O78 3.76 13.25 12.46; Si81 4.19 13.11 14.00; O85 6.77 13.02 12.86; F101 5.05 14.35 14.43; F105 2.94 13.13 14.96; O107 4.89 11.66 14.23; H108 7.07 12.11 13.00; H109 4.55 11.12 14.95"}, "notes_on_the_results": {"doubts": ["Another proposed path, which might be lower, came to nothing in DFT. The path has a hump, at which no saddle was found."]}, "run_times": ["search for the lowest product with the learned potential PET-MAD and D3(BJ), 2 runs (106 to 109 atoms): 309 to 600 s each on 16 vCPUs (AMD EPYC).", "relaxations with the learned potential PET-MAD and D3(BJ) (106 atoms): 180 s on 8 vCPUs (Intel Xeon).", "search for the step's paths with the learned potential PET-MAD and D3(BJ) (109 atoms): 1,927 s on 16 vCPUs (AMD EPYC).", "starts for a second search with the learned potential PET-MAD and D3(BJ) (109 atoms): 427 s on 8 vCPUs (AMD EPYC).", "searches for saddles and their ends with a learned potential, and not DFT (109 atoms): 74 s on one shared H100.", "single points on a second search's paths with the learned potential PET-MAD and D3(BJ) (109 atoms): 100 s on 4 vCPUs (AMD EPYC).", "first guesses at the step's saddles with the learned potential PET-MAD and D3(BJ) (109 atoms): 477 s on 16 vCPUs (AMD EPYC).", "relaxations with a learned potential, and not DFT (109 atoms): 54 s on one shared H100.", "checks of the proposed structures with the learned potential PET-MAD and D3(BJ) (109 atoms): 23 s on 8 vCPUs (AMD EPYC).", "single points of a molecule or a capped cluster in HSE06-D3(BJ), ωB97M-V, r²SCAN+rVV10, in a triple-zeta basis, in PySCF, 5 runs (3 to 13 atoms): 12 to 204 s each on 8 vCPUs (AMD EPYC, Intel Xeon).", "CCSD(T) of a molecule or a capped cluster in a triple-zeta basis, with MP2 in a quadruple-zeta one, in PySCF, 2 runs (3 to 10 atoms): 6 to 84 s each on 8 vCPUs (AMD EPYC).", "CCSD(T) of a molecule or a capped cluster in a triple-zeta basis, with MP2 in a quadruple-zeta one, in PySCF, 3 runs (13 atoms): 156 to 169 s each on 16 vCPUs (AMD EPYC)."]}